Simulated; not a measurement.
{"formula": "CaCu3Pt4O12", "space_group": "Im-3", "property": "surface energy and band edges", "of": {"face": "(1 0 0)", "terminations": ["0.5 Cu (out of CaCu3O4), with 2 O at 1.27 Å beneath it as cut", "CaCu2.5O4 (out of CaCu3O4), with 2 O at 1.27 Å beneath it as cut"]}, "method": {"name": "r²SCAN on a slab", "program": "dft"}, "notes": ["The cut shares one plane's atoms unevenly between the two sides, and a face that ends in a whole plane can have very different values.", "The cut breaks 7.1 Ca–O (2.62 Å), 7.1 Cu–O (1.93 Å) and 7.1 Pt–O (2.02 Å) bonds per nm², for the two new faces together.", "The slab's two sides differ, so its energy and stress are their means, and any pair of numbers is in the order of the terminations.", "The slab is bare and stoichiometric. A learned potential (PET-OMat) chose its cut and starting positions, from which r²SCAN relaxed it, with its middle held.", "The values leave out spin–orbit coupling.", "The remaining notes are on the crystal's structure and ground state.", "The measured crystal that matches it was made under high pressure, and may be only metastable at normal pressure.", "r²SCAN binds monovalent Cu in oxides too weakly against divalent Cu and the metal, by about 0.1 eV for each Cu atom in our test against measurement. So it makes Cu₂O unstable against CuO and Cu, though the real one is stable.", "A non-collinear magnetic order, of which none was calculated, may be lower.", "r²SCAN can choose the wrong magnetic order, or give one to a crystal that really has none."], "caution": "Some of these results are doubtful; see the notes after them.", "structure": {"cell": {"a": 7.503}, "sites": [["Ca", "2a", 0, 0, 0], ["Cu", "6b", 0, 0.5, 0.5], ["Pt", "8c", 0.25, 0.25, 0.25], ["O", "24g", 0, 0.1687, 0.3062]], "relaxed_in": "r²SCAN", "starting_structure": "a measured one from the Crystallography Open Database", "slab": {"atoms": 200, "thickness_A": 18.8, "surface_cell": {"a": 10.61, "b": 10.61, "gamma": 90.0}}}, "values": {"mean_surface_energy_J_per_m2": null, "ionisation_energy_eV": null, "electron_affinity_eV": null}, "ground_state": {"method": "r²SCAN", "program": "dft", "energy_above_hull_meV_per_atom": 38, "magnetic_order": "antiferromagnetic"}, "notes_on_the_results": {"notes": ["Those differ slightly, which adds to the error of any difference between the runs, and can by itself fail a check.", "The slab, or the cell that it's set against, may not have kept the crystal's state of spins and orbitals, since the slab has under a quarter of that cell's gap. More than 3.5 Å below the face, neighbouring atoms move 0.5 Å against each other as the slab relaxes, so it may no longer be a piece of this crystal. So its figures are unreliable, and none is given as a value.", "The remaining notes are on the crystal's structure and ground state.", "Without a U, the gap in r²SCAN of a compound with moments on an open d shell can be several times too narrow."], "on_the_method": {"known_error": "None applies, since it gives no value."}}, "run_times": {"this_property": ["The learned potential PET-OMat, first guess at the structure, which DFT may not use (40 atoms): 13 s on 4 vCPUs (AMD EPYC).", "The learned potential PET-OMat, screening and relaxations of candidate slabs, 4 runs: from 3.1 min (at most 96 atoms, 1 face) to 14 min (at most 189 atoms, 5 faces) on 16 vCPUs (AMD EPYC), summing to 27 min.", "r²SCAN single point, 18 runs (spin-polarised): from 31 s (40 atoms, 16 k-points, cell with vacuum) to 18 min (120 atoms, 36 k-points, cell with vacuum) on 16 vCPUs (AMD EPYC), summing to 2.0 h.", "r²SCAN single point, 8 runs (spin-polarised, cell with vacuum): from 8.9 min (120 atoms, 54 k-points) to 37 min (200 atoms, 36 k-points) on 32 vCPUs, summing to 2.9 h.", "r²SCAN relaxation in a fixed cell, 11 runs (spin-polarised, cell with vacuum): from 85 s (40 atoms, 16 k-points, 7 steps) to 20 min (120 atoms, 9 k-points, 14 steps) on 16 vCPUs (AMD EPYC), summing to 1.9 h.", "r²SCAN relaxation in a fixed cell, 3 runs (spin-polarised, cell with vacuum): from 25 min (120 atoms, 24 k-points, 8 steps) to 42 min (200 atoms, 16 k-points, 10 steps) on 32 vCPUs, summing to 1.7 h.", "r²SCAN single point with band energies, 3 runs (spin-polarised, cell with vacuum): from 18 min (120 atoms, 54 k-points, bands at 17 k-points) to 39 min (200 atoms, 36 k-points, bands at 14 k-points) on 32 vCPUs (Intel Xeon), summing to 94 min.", "r²SCAN single point with band energies, 2 runs (40 atoms, bands at 1 k-point, spin-polarised): 18 s (18 k-points) and 24 s (48 k-points) on 16 vCPUs (AMD EPYC).", "r²SCAN single point (200 atoms, 9 k-points, spin-polarised, cell with vacuum): 86 min on 32 vCPUs (AMD EPYC).", "HSE06 single point with band energies (40 atoms, 18 k-points, bands at 2 k-points, spin-polarised): 2.1 min on 32 vCPUs (AMD EPYC).", "HSE06 single point (40 atoms, 16 k-points, spin-polarised, cell with vacuum): 11 min on 16 vCPUs (AMD EPYC).", "HSE06 single point (80 atoms, 8 k-points, spin-polarised, cell with vacuum): 12 min on 32 vCPUs (AMD EPYC).", "Together these used 321 vCPU-hours.", "These runs were for 5 cuts of its faces together."]}}